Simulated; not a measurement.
{"formula": "AcPdPt2Ga2", "space_group": "P-3m1", "property": "orbital make-up of the electronic states", "method": {"name": "r²SCAN, with Löwdin's projections of the states", "program": "our DFT code", "known_error": "In our tests on 61 crystals, our DFT code and VASP agreed within 0.05 eV on a centre and 1 point on a share nine times in ten, but another choice of orbitals often changes a share by 10 to 60% of itself, and typically moves a centre by 0.1 eV, or by 0.3 for an early metal's d and 0.7 for a metal's p."}, "notes": ["Our DFT code projects the states on free atoms' orbitals, made orthogonal by Löwdin's method, and our own script averages over energy, so counts and shares are approximate.", "A shell's centre is the mean energy of the middle 80% of its filled states, over all its element's atoms, and its marks are the means around their 10% and 90% points. Its count includes its share of the bonds, so a formally empty shell has one too.", "Energies are from the Fermi level, and states are counted down to −12 eV, or −17 for Ac 6d, Ga 4s and Ga 4p. A shell may have gaps between its marks, so its centre is a mean and needn't be a level. Weight in a distant band can pull a mark far out, and the centre too.", "Densities of states are of both spins, and are converged to about 5%, except beside narrow peaks and in dips. Those at the Fermi level are averaged over about 0.1 eV, so beside a steep edge they take in its tail.", "The rest of the states lies in shells that aren't named, such as most elements' outer s, or in no orbital, as between the atoms. Most metals' empty p shells aren't projected on, so their neighbours' counts and shares take in part of that weight.", "The d shell of Ac is wide enough to take in part of the neighbours' states, so its weight in the filled states and at the Fermi level can be too high.", "The f shell of Ac is empty in the free atom, so its count is mixed in from other states, and its weight in the filled states and at the Fermi level depends much on the projection.", "These states are calculated without spin–orbit coupling, which would split Pt 5d."], "values": {"filled_shells": {"Ac 6d": {"electrons_per_atom": 2.0, "centre_eV": -2.92, "lower_mark_eV": -7.1, "upper_mark_eV": -0.6}, "Ac 5f": {"electrons_per_atom": 0.4, "centre_eV": -2.75, "lower_mark_eV": -6.8, "upper_mark_eV": -0.5}, "Pd 4d": {"electrons_per_atom": 9.3, "centre_eV": -3.11, "lower_mark_eV": -5.2, "upper_mark_eV": -1.7}, "Pt 5d": {"electrons_per_atom": 8.9, "centre_eV": -3.65, "lower_mark_eV": -5.3, "upper_mark_eV": -2.2}, "Ga 4s": {"electrons_per_atom": 1.2, "centre_eV": -7.1, "lower_mark_eV": -9.3, "upper_mark_eV": -1.9}, "Ga 4p": {"electrons_per_atom": 2.1, "centre_eV": -3.81, "lower_mark_eV": -7.6, "upper_mark_eV": -0.7}}, "states_at_the_fermi_level_per_eV_per_atom": 0.35, "mean_states_per_eV_per_atom_in_ranges_from_the_fermi_level": {"−1.5 to 0 eV": 0.4, "−0.3 to 0 eV": 0.3, "0 to 0.3 eV": 0.5, "0 to 1.5 eV": 0.46}, "shares_at_the_fermi_level_percent": {"Ga 4p": 36, "Ac 6d": 21, "Pt 5d": 15, "Pd 4d": 8, "Ga 4s": 4, "Ac 5f": 4, "the rest": 11}, "states_at_the_fermi_level_per_eV_per_atom_of_its_element": {"Ac 6d": 0.44, "Ac 5f": 0.08, "Pd 4d": 0.18, "Pt 5d": 0.16, "Ga 4s": 0.046, "Ga 4p": 0.39}}, "structure": {"cell": {"a": 4.357, "c": 7.149}, "sites": [["Ac", "1a", 0, 0, 0], ["Pd", "1b", 0, 0, 0.5], ["Pt", "2d", "1/3", "2/3", 0.2931], ["Ga", "2d", "1/3", "2/3", 0.6587]], "relaxed_in": "r²SCAN", "starting_structure": "a calculated one from the Alexandria database"}, "ground_state": {"method": "r²SCAN", "program": "our DFT code", "energy_above_hull_meV_per_atom": 0, "magnetic_order": "none"}, "notes_on_the_results": {"notes": ["Within 1.5 eV of the Fermi level the density of states, per eV and atom and averaged over about 0.1 eV, is highest (0.61) at +0.25 eV. It stays above half of that from −0.13 to +0.62 eV. Within 1.5 eV of the Fermi level it is lowest (0.29) at −0.20 eV."]}, "run_times": {"this_property": ["Our DFT code, r²SCAN single point with density of states (6 atoms, 500 k-points, 2,601-point k-mesh for the density of states): 18 s on 16 vCPUs (Intel Xeon)."]}}